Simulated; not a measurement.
{"formula": "CsSmCdTe3", "space_group": "Cmcm", "property": "relaxed structure and formation energy", "method": {"name": "r²SCAN+rVV10", "program": "our DFT code", "known_error": "On compounds with a large volume per atom in our tests, it missed measured formation enthalpies by 0.06 eV per atom and volumes by 1.7% on average. Its competing phases and elements may have used any of our builds. Put on one zero, their energies agreed within 0.13 meV per atom in nine of ten, but about one magnetic run in fifty ended in another state."}, "notes": ["A learned potential took the relaxation's first steps, and DFT finished it. No distortion of lower symmetry was looked for, except any that an order of spins or orbitals brings, so the crystal may be unstable against one.", "The values with spin–orbit coupling rest on a further run, with no atom moved. All the others leave it out. In our tests on six compounds, our DFT code and VASP differed by 0.01 eV per atom on average in the coupling's effect on the formation energy.", "The hull is built from a list of measured and predicted phases of these elements, in the same method. Most of those were relaxed by a learned potential and then loosely by DFT, which in a few left the potential's cell as it was.", "A label such as Te1 counts that element's sites, in the structure's order.", "The formation energy is relative to bcc Cs, rhombohedral Sm, hcp Cd and trigonal Te.", "Our list of phases has no other structure of this formula, so none was compared.", "Sm is calculated as trivalent, with its 4f electrons held in the core, so their moment and levels are left out. Its PAW file is pslibrary's, regenerated with an added f projector that was set by agreement with VASP.", "Holding 4f in the core leaves false steps in formation energy from one lanthanide to the next. The energy above the hull mostly cancels these steps. A frozen 4f shell overstates the lanthanides' contraction. In our r²SCAN tests against measured cells, insulators' volumes were typically 2% too large with Pr or Nd and 1 to 2% too small with Dy to Tm, against 0.5% too large with Y, La or Lu. Sm's empty 4f level may really lie below the conduction band, and narrow the gap.", "The gap in r²SCAN+rVV10 is typically 20 to 30% too narrow, by our tests.", "With spin–orbit coupling a gap in r²SCAN+rVV10 is usually too narrow, so it needn't be nearer the real one than the gap without.", "Its values with spin–orbit coupling are our DFT code's without it, plus the changes that VASP finds in r²SCAN, since our DFT code can't add it with our PAW files that hold 4f electrons in the core."], "structure": {"cell": {"a": 4.546, "b": 16.725, "c": 11.901}, "sites": [["Cs", "4c", 0, 0.2521, 0.25], ["Sm", "4a", 0, 0, 0], ["Cd", "4c", 0, 0.5403, 0.25], ["Te", "4c", 0, 0.9352, 0.25], ["Te", "8f", 0, 0.3734, 0.5489]], "relaxed_in": "r²SCAN+rVV10", "before_relaxation": {"source": "a measured one from the Crystallography Open Database", "space_group": "Cmcm", "cell": {"a": 4.547, "b": 16.804, "c": 11.895}, "sites": [["Cs", "4c", 0, 0.2529, 0.25], ["Sm", "4a", 0, 0, 0], ["Cd", "4c", 0, 0.5397, 0.25], ["Te", "4c", 0, 0.9355, 0.25], ["Te", "8f", 0, 0.3747, 0.5492]]}}, "values": {"formation_energy_eV_per_atom": -1.317, "energy_above_hull_meV_per_atom": 0, "band_gap_eV": 1.78, "gap_is_direct": false, "least_direct_gap_eV": 1.84, "density_g_per_cm3": 5.71, "volume_Å3_per_atom": 37.7, "magnetic_order_without_4f_moments": "none", "formation_energy_with_spin_orbit_eV_per_atom": -1.305, "band_gap_with_spin_orbit_eV": 1.53, "least_direct_gap_with_spin_orbit_eV": 1.6, "dimensions_of_bonding": 3, "is_polar": false, "nearest_neighbours_Å": {"Cd–Te": 2.8, "Sm–Te": 3.16, "Cs–Te": 3.81}, "neighbours": {"Cs": "8 Te (2 at 3.81, 4 at 3.91 and 2 at 4.09 Å)", "Sm": "6 Te (4 at 3.16 and 2 at 3.17 Å) [SmTe₆ octahedron, angles 87 to 93°]", "Cd": "4 Te (2 at 2.80 and 2 at 2.87 Å) [CdTe₄ tetrahedron, angles 105 to 118°]", "Te1": "2 Cd at 2.87 Å (105° apart), 2 Sm at 3.17 Å and 2 Cs at 3.81 Å", "Te2": "1 Cd at 2.80 Å, 2 Sm at 3.16 Å and 3 Cs (2 at 3.91 and 1 at 4.09 Å)"}, "shortest_distances_of_other_pairs_Å": {"Sm–Cd": 3.8}, "lowest_mixture_of_other_formulas": [{"formula": "CsSmTe2", "space_group": "R-3m", "share_of_atoms": 0.667, "formation_energy_eV_per_atom": -1.682, "structure_is_by_analogy": true}, {"formula": "CdTe", "space_group": "F-43m", "share_of_atoms": 0.333, "formation_energy_eV_per_atom": -0.517, "structure_is_from": "the Materials Project"}], "energy_above_that_mixture_meV_per_atom": -24}, "measured": ["Measured at an unlisted temperature: a = 4.547 Å, b = 16.804 Å and c = 11.895 Å (Liu et al., Inorganic Chemistry, 2008; COD 4304178). The relaxed volume is 0.4% smaller. In the measured cell, the relaxed fractional coordinates put every atom within 0.03 Å of its measured place.", "Measured: density 5.689 g/cm³ (orthorhombic, X-ray density).", "Measured: density 5.689 g/cm³ (orthorhombic, calculated from X-ray cell).", "Measured: volume 37.87 Å³/atom (293 K, diffraction)."], "notes_on_the_results": {"notes": ["Through its 6 Te, Sm shares edges with 2 Sm and 4 Cd, and corners with 2 Sm (Sm–Te–Sm 140°). Through its 4 Te, Cd shares edges with 4 Sm, and corners with 2 Cd (Cd–Te–Cd 105°). That count leaves out Cs.", "The relaxed crystal is itself among the listed phases, one from the Materials Project, and the Materials Project or the COD lists a sample in its space group.", "No moments survive from a start with parallel spins.", "The band gap is indirect, from Γ to the zone-boundary point k = (0, 1, 0). The least direct gap lies at Γ. Here k is in the reciprocal axes of the conventional cell.", "In VASP's r²SCAN, the gap with spin–orbit coupling is 1.57 eV, against 1.81 eV without it. Its band edges weren't searched for again with spin–orbit coupling, so its gap with that may be too wide."]}, "run_times": {"relaxation_and_ground_state": ["Our DFT code, r²SCAN+rVV10 single point (12 atoms, 24 k-points, spin-polarised): 27 s on 4 vCPUs (AMD EPYC).", "Our DFT code, r²SCAN+rVV10 relaxation, 2 runs (12 atoms): 15 s (24 k-points, 7 steps) and 19 s (96 k-points, 2 steps) on 16 vCPUs (AMD EPYC).", "Our DFT code, r²SCAN+rVV10 single point with band energies (12 atoms, 24 k-points, bands at 48 k-points): 13 s on 16 vCPUs (AMD EPYC).", "Our DFT code, r²SCAN+rVV10 single point with band energies (12 atoms, 24 k-points, bands at 9 k-points): 14 s on 4 vCPUs (AMD EPYC)."]}}